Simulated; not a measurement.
{"formula": "Fr2NaYbF6", "space_group": "Fm-3m", "property": "band gap", "method": {"name": "HSE06, without phonons or spin–orbit coupling", "program": "dft", "known_error": "We have no test on such magnets, and in our tests on 44 magnetic insulators of 3d metals HSE06 missed the measured gap by 0.7 eV on average."}, "notes": ["The least direct gap is taken within one spin.", "Spin–orbit coupling, which is left out, splits a partly filled f shell, and may change this gap markedly.", "The remaining notes are on the crystal's structure and ground state.", "Nearly all the compounds of Fr from which the hull is built are copies of like elements' compounds, so a missing competing phase is likelier than usual.", "r²SCAN binds trivalent Yb too weakly, by about 0.6 eV for each Yb atom beyond its usual error, and divalent YbCl₂ by 0.4, in our tests against measurement. It also puts Yb's filled 4f levels too high, which narrows the gap of a compound of divalent Yb or closes it.", "r²SCAN can choose the wrong magnetic order, or give one to a crystal that really has none."], "caution": "The crystal's structure or ground state is in some doubt; see the notes after the results.", "structure": {"cell": {"a": 9.098}, "sites": [["Fr", "8c", 0.25, 0.25, 0.25], ["Na", "4a", 0, 0, 0], ["Yb", "4b", 0.5, 0.5, 0.5], ["F", "24e", 0.2633, 0, 0]], "relaxed_in": "r²SCAN", "starting_structure": "a guess, made by putting other elements into another crystal's structure, with its cell estimated from like compounds, by learned potentials and a fit to DFT's volumes"}, "values": {"band_gap_eV": 6.59, "gap_type": "indirect, but nearly direct", "valence_top_at": "Γ", "conduction_bottom_at": "L", "least_direct_gap_eV": 6.62, "least_direct_gap_at": "Γ", "band_gap_with_spin_orbit_eV": null}, "ground_state": {"method": "r²SCAN", "program": "dft", "energy_above_hull_meV_per_atom": 0, "band_gap_eV": 1.2, "band_gap_with_spin_orbit_eV": 0.88, "magnetic_order": "ferromagnetic", "kind_of_order_is_decided_in_this_method": false}, "notes_on_the_results": {"notes": ["Both edges belong to the minority spin.", "HSE06 with spin–orbit coupling isn't set up here for magnets. The change that the coupling makes in r²SCAN would leave a gap of 6.28 eV, but what it does to this partly filled shell there needn't hold in HSE06.", "The remaining notes are on the crystal's structure and ground state.", "A distortion to a lower symmetry strains the crystal by up to 0.2% and shifts atoms by up to 0.01 Å, which is averaged out in the structure that is given."]}, "run_times": {"this_property": ["HSE06 single point with band energies (10 atoms, 50 k-points, bands at 2 k-points, spin-polarised): 2.9 min on 16 vCPUs (AMD EPYC)."]}}